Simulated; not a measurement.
{"formula": "C18H22N4O8", "space_group": "P-1", "property": "Bader charges", "method": {"name": "r²SCAN+rVV10, with Bader's analysis of the density", "program": "our DFT code", "known_error": "In our tests on over 100 crystals, our DFT code's and VASP's mean charges of an element differed by 0.01 e in the median, and by about 0.3 e at most, in perchlorates, where our DFT code's match a calculation with all the electrons."}, "notes": ["Sites are numbered by element in the order of the structure's list, and are given only where an element's atoms differ by 0.05 e or more.", "A Bader charge is not an oxidation state: in a salt it's usually smaller, and in an alloy it also counts how the atoms share the space.", "Our own script averages the atoms' charges, and gives any maximum of the density on a bond between two like atoms of a non-metal or metalloid to those atoms.", "The remaining notes are on the crystal's structure and ground state.", "In a crystal of molecules, the gap in r²SCAN+rVV10 was typically 35 to 45% narrower than by G₀W₀ in our tests."], "structure": {"cell": {"a": 6.195, "b": 7.05, "c": 10.908, "alpha": 98.1, "beta": 95.22, "gamma": 103.58}, "sites": [["C", "2i", 0.0082, 0.4175, 0.1752], ["C", "2i", 0.0253, 0.3475, 0.2957], ["C", "2i", 0.0293, 0.9365, 0.1103], ["C", "2i", 0.0845, 0.2425, 0.5321], ["C", "2i", 0.1306, 0.7671, 0.5244], ["C", "2i", 0.1591, 0.7157, 0.6412], ["C", "2i", 0.179, 0.1065, 0.9564], ["C", "2i", 0.2383, 0.3503, 0.352], ["C", "2i", 0.2689, 0.2962, 0.4678], ["H", "2i", 0.0575, 0.8904, 0.1997], ["H", "2i", 0.1931, 0.5721, 0.9787], ["H", "2i", 0.2649, 0.1992, 0.6749], ["H", "2i", 0.2709, 0.8132, 0.4735], ["H", "2i", 0.3264, 0.1887, 0.9236], ["H", "2i", 0.327, 0.7208, 0.6822], ["H", "2i", 0.3315, 0.7078, 0.8733], ["H", "2i", 0.3807, 0.3976, 0.3029], ["H", "2i", 0.4346, 0.3009, 0.5113], ["H", "2i", 0.3755, 0.6901, 0.2324], ["H", "2i", 0.4578, 0.9176, 0.2365], ["O", "2i", 0.107, 0.2022, 0.6483], ["O", "2i", 0.1816, 0.5084, 0.1357], ["O", "2i", 0.4074, 0.081, 0.1291], ["O", "2i", 0.4837, 0.8102, 0.2788], ["N", "2i", 0.1913, 0.6162, 0.8932], ["N", "2i", 0.2103, 0.0427, 0.0668]], "relaxed_in": "r²SCAN+rVV10", "starting_structure": "a measured one from the Crystallography Open Database"}, "values": {"mean_charges_e": {"C": 0.32, "H": 0.32, "O": -1.1, "N": -1.02}, "charges_of_unlike_sites_e": {"C1": 1.47, "C2": -0.02, "C3": 0.47, "C4": 0.58, "C5": 0.0, "C6": -0.04, "C7": 0.49, "C8": -0.03, "C9": -0.02, "H1": 0.21, "H2": 0.5, "H3": 0.65, "H4": 0.08, "H5": 0.16, "H6": 0.05, "H7": 0.49, "H8": 0.06, "H9": 0.07, "H10": 0.64, "H11": 0.62, "O1": -1.24, "O2": -1.27, "O3": -0.63, "O4": -1.27, "N1": -1.35, "N2": -0.69}, "mean_basin_volumes_Å3": {"C": 9.5, "H": 4.1, "O": 17.0, "N": 13.2}}, "ground_state": {"method": "r²SCAN+rVV10", "program": "our DFT code", "energy_above_hull_meV_per_atom": 232, "magnetic_order": "none"}, "notes_on_the_results": {"notes": ["The remaining notes are on the crystal's structure and ground state.", "Its volume ends 8% smaller than in the measured structure from which it began. The calculation leaves out thermal and zero-point expansion."]}, "run_times": {"this_property": ["Our DFT code, r²SCAN+rVV10 single point with Bader charges (52 atoms, 90 k-points): 26 s on 16 vCPUs (AMD EPYC)."]}}